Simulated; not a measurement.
{"formula": "PbReO4I", "space_group": "Pmn2_1", "property": "orbital make-up of the electronic states", "method": {"name": "r²SCAN, with Löwdin's projections of the states", "program": "our DFT code", "known_error": "In our tests on 61 crystals, our DFT code and VASP agreed within 0.05 eV on a centre and 1 point on a share nine times in ten, but another choice of orbitals often changes a share by 10 to 60% of itself, and typically moves a centre by 0.1 eV, or by 0.3 for an early metal's d and 0.7 for a metal's p."}, "notes": ["Our DFT code projects the states on free atoms' orbitals, made orthogonal by Löwdin's method, and our own script averages over energy, so counts and shares are approximate.", "A shell's centre is the mean energy of the middle 80% of its filled states, over all its element's atoms, and its marks are the means around their 10% and 90% points. Its count includes its share of the bonds, so a formally empty shell has one too.", "What a shell has below the lowest energy that is counted, as in the 2s bands of N, O and F, is left out, so its count can be short.", "Energies are from the valence-band top, and states are counted down to −12 eV, or −17 for Pb 6s. A shell may have gaps between its marks, so its centre is a mean and needn't be a level. Weight in a distant band can pull a mark far out, and the centre too.", "The shares of the highest filled and the lowest empty state are means over any states that are degenerate with them. Those within 0.3 eV can differ, since a flatter band nearby can outweigh that state.", "The rest of the states lies in shells that aren't named, such as most elements' outer s, or in no orbital, as between the atoms. Most metals' empty p shells aren't projected on, so their neighbours' counts and shares take in part of that weight.", "These states are calculated without spin–orbit coupling, which would split I 5p, Pb 6p and Re 5d.", "The remaining notes are on the crystal's structure and ground state.", "The gap in r²SCAN is typically 20 to 30% too narrow, by our tests.", "With spin–orbit coupling a gap in r²SCAN is usually too narrow, so it needn't be nearer the real one than the gap without."], "caution": "The crystal's structure or ground state is in some doubt; see the notes after the results.", "values": {"filled_shells": {"Pb 6s": {"electrons_per_atom": 1.9, "centre_eV": -6.71, "lower_mark_eV": -8.2, "upper_mark_eV": -2.0}, "Pb 6p": {"electrons_per_atom": 1.1, "centre_eV": -3.54, "lower_mark_eV": -8.9, "upper_mark_eV": -0.9}, "Re 5d": {"electrons_per_atom": 3.9, "centre_eV": -5.96, "lower_mark_eV": -6.6, "upper_mark_eV": -5.3}, "O 2p": {"electrons_per_atom": 4.7, "centre_eV": -3.85, "lower_mark_eV": -6.3, "upper_mark_eV": -2.3}, "I 5p": {"electrons_per_atom": 5.3, "centre_eV": -1.25, "lower_mark_eV": -3.1, "upper_mark_eV": -0.3}}, "shares_within_0.3_eV_of_the_valence_band_top_percent": {"I 5p": 94, "Pb 6p": 2, "O 2p": 1, "Pb 6s": 1, "the rest": 1}, "shares_within_0.3_eV_of_the_conduction_band_bottom_percent": {"Re 5d": 44, "O 2p": 37, "Pb 6p": 12, "I 5p": 2, "the rest": 5}, "shares_of_the_highest_filled_state_percent": {"I 5p": 98, "O 2p": 1, "Pb 6s": 1, "the rest": 1}, "shares_of_the_lowest_empty_state_percent": {"Re 5d": 41, "O 2p": 31, "Pb 6p": 20, "I 5p": 1, "the rest": 7}}, "structure": {"cell": {"a": 5.997, "b": 9.935, "c": 4.806}, "sites": [["Pb", "2a", 0, 0.199, 0], ["Re", "2a", 0, 0.6167, -0.0366], ["O", "2a", 0, 0.4515, 0.8499], ["O", "2a", 0, 0.6153, 0.3194], ["O", "4b", 0.2399, 0.6994, 0.8524], ["I", "2a", 0, 0.9579, 0.4295]], "relaxed_in": "r²SCAN", "starting_structure": "a calculated one from the Open Quantum Materials Database"}, "ground_state": {"method": "r²SCAN", "program": "our DFT code", "energy_above_hull_meV_per_atom": 19, "magnetic_order": "none"}, "notes_on_the_results": {"notes": ["The remaining notes are on the crystal's structure and ground state.", "The crystal's relaxation moved far from the starting structure."]}, "run_times": {"this_property": ["Our DFT code, r²SCAN single point with density of states (14 atoms, 75 k-points, 720-point k-mesh for the density of states): 72 s on 16 vCPUs (Intel Xeon)."]}}